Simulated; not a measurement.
{"formula": "K3V(O2)4", "space_group": "I-42m", "property": "infrared spectrum", "method": {"name": "r²SCAN, from the harmonic vibrations at Γ and the Born charges", "program": "dft", "known_error": "In our tests of r²SCAN on 200 measured infrared and Raman lines of 41 crystals, half of the frequencies were within 1.6% and nine in ten within 7%, soft ones worst, but no intensity was compared with a measurement."}, "notes": ["By symmetry, the optical modes are 4A1 + 3B1, seen in Raman spectra alone; 6B2 + 9E, seen in both Raman and infrared spectra; and 2A2, seen in neither.", "Only a few kinds of bond are examined in naming a mode's motion, so it may also stretch others.", "The lines are at their harmonic, transverse frequencies. Stability away from Γ wasn't calculated. Intensities are areas, averaged over directions and for a mole of the formula as it's written. A relative one has the largest as 100, and is null where symmetry forbids the line. Brackets give the direction of the field that is absorbed. Only the main shares of the kinetic energy are given.", "The remaining notes are on the crystal's structure and ground state.", "The gap in r²SCAN is typically 20 to 30% too narrow, by our tests."], "values": {"infrared_active_lines": 15, "strongest_line_cm-1": 570, "its_intensity_km_per_mol": 876, "total_intensity_km_per_mol": 2842, "highest_polar_longitudinal_frequency_cm-1": 945, "lines": [{"frequency_cm-1": 52, "symmetry": "B2 (∥ c)", "relative_intensity": 10, "raman_active": true, "kinetic_energy": "K 76%, O 18%"}, {"frequency_cm-1": 84, "symmetry": "E (⊥ c)", "relative_intensity": 0, "raman_active": true, "kinetic_energy": "O 59%, K 40%"}, {"frequency_cm-1": 96, "symmetry": "B1", "relative_intensity": null, "raman_active": true, "kinetic_energy": "K 99%"}, {"frequency_cm-1": 109, "symmetry": "A2", "relative_intensity": null, "raman_active": false, "kinetic_energy": "O 100%", "motion": "shifts O₂ groups"}, {"frequency_cm-1": 132, "symmetry": "E (⊥ c)", "relative_intensity": 14, "raman_active": true, "kinetic_energy": "K 88%"}, {"frequency_cm-1": 141, "symmetry": "B2 (∥ c)", "relative_intensity": 13, "raman_active": true, "kinetic_energy": "K 84%"}, {"frequency_cm-1": 165, "symmetry": "E (⊥ c)", "relative_intensity": 34, "raman_active": true, "kinetic_energy": "K 70%, O 27%"}, {"frequency_cm-1": 178, "symmetry": "E (⊥ c)", "relative_intensity": 3, "raman_active": true, "kinetic_energy": "O 52%, K 48%"}, {"frequency_cm-1": 231, "symmetry": "A1", "relative_intensity": null, "raman_active": true, "kinetic_energy": "O 100%", "motion": "shifts O₂ groups"}, {"frequency_cm-1": 248, "symmetry": "E (⊥ c)", "relative_intensity": 0, "raman_active": true, "kinetic_energy": "O 76%"}, {"frequency_cm-1": 279, "symmetry": "A2", "relative_intensity": null, "raman_active": false, "kinetic_energy": "O 100%", "motion": "turns O₂ groups"}, {"frequency_cm-1": 309, "symmetry": "B1", "relative_intensity": null, "raman_active": true, "kinetic_energy": "O 100%", "motion": "shifts O₂ groups"}, {"frequency_cm-1": 311, "symmetry": "B2 (∥ c)", "relative_intensity": 0, "raman_active": true, "kinetic_energy": "O 80%, V 19%", "motion": "turns O₂ groups"}, {"frequency_cm-1": 341, "symmetry": "E (⊥ c)", "relative_intensity": 19, "raman_active": true, "kinetic_energy": "O 85%"}, {"frequency_cm-1": 344, "symmetry": "B1", "relative_intensity": null, "raman_active": true, "kinetic_energy": "O 99%", "motion": "turns O₂ groups"}, {"frequency_cm-1": 353, "symmetry": "E (⊥ c)", "relative_intensity": 23, "raman_active": true, "kinetic_energy": "O 95%", "motion": "turns O₂ groups"}, {"frequency_cm-1": 406, "symmetry": "B2 (∥ c)", "relative_intensity": 0, "raman_active": true, "kinetic_energy": "O 99%", "motion": "shifts O₂ groups"}, {"frequency_cm-1": 468, "symmetry": "A1", "relative_intensity": null, "raman_active": true, "kinetic_energy": "O 100%", "motion": "turns O₂ groups"}, {"frequency_cm-1": 523, "symmetry": "A1", "relative_intensity": null, "raman_active": true, "kinetic_energy": "O 100%", "motion": "shifts O₂ groups"}, {"frequency_cm-1": 570, "symmetry": "E (⊥ c)", "relative_intensity": 100, "raman_active": true, "kinetic_energy": "O 54%, V 46%", "motion": "stretches V–O"}, {"frequency_cm-1": 616, "symmetry": "B2 (∥ c)", "relative_intensity": 44, "raman_active": true, "kinetic_energy": "V 52%, O 47%", "motion": "stretches V–O"}, {"frequency_cm-1": 931, "symmetry": "B2 (∥ c)", "relative_intensity": 15, "raman_active": true, "kinetic_energy": "O 100%", "motion": "stretches O–O"}, {"frequency_cm-1": 931, "symmetry": "E (⊥ c)", "relative_intensity": 48, "raman_active": true, "kinetic_energy": "O 99%", "motion": "stretches O–O"}, {"frequency_cm-1": 965, "symmetry": "A1", "relative_intensity": null, "raman_active": true, "kinetic_energy": "O 100%", "motion": "stretches O–O"}]}, "structure": {"cell": {"a": 6.703, "c": 7.592}, "sites": [["K", "2a", 0, 0, 0], ["K", "4d", 0, 0.5, 0.25], ["V", "2b", 0, 0, 0.5], ["O", "8i", 0.135, 0.135, 0.3162], ["O", "8i", 0.2043, 0.2043, 0.4866]], "relaxed_in": "r²SCAN", "starting_structure": "a calculated one from the Materials Cloud three-dimensional crystals database, as copied in the data set Massive Atomic Diversity"}, "ground_state": {"method": "r²SCAN", "program": "dft", "energy_above_hull_meV_per_atom": 159, "magnetic_order": "none"}, "notes_on_the_results": {"notes": ["The Born charges, as means over directions and each element's atoms, are 1.28 for K, 3.31 for V and −0.90 for O. A line's dipole needn't follow from the mean Born charges, since their principal values run from 2.58 to 3.68 for V and from −1.95 to −0.25 for O."]}, "run_times": {"this_property": ["r²SCAN DFPT Γ-point phonons, permittivity and Born charges with their ground state (12 atoms, 5×5×5 k-mesh, further k-points of its own for the field's response): 44 s on 16 vCPUs (Intel Xeon)."]}}